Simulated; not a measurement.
{"subject": "SiGe with N on 0.926% of the Si sites (2.2×10²⁰ cm⁻³)", "series": ["Dopants on 0.926% of the Si sites of SiGe (2.2×10²⁰ cm⁻³)", "N on Si in SiGe"], "host": {"name": "SiGe", "space_group": "F-43m", "conventional_vectors_ang": {"a": [5.547, 0.0, 0.0], "b": [0.0, 5.547, 0.0], "c": [0.0, 0.0, 5.547]}, "about": "Its lattice was relaxed beforehand in our DFT code, with r²SCAN. It's an ordered model of an alloy whose real crystals are usually disordered.", "conduction_edge_at": "0.83 of the way from Γ to X", "valence_edge_at": "Γ"}, "cell": {"about": "One neutral dopant in a periodic cell with the undoped lattice, so the dopants form an ordered array, all of them substitutional, with no pairs, clusters or compensating defects. It doesn't show whether so much can be dissolved, or how much of it would be active in a real sample. In particular, one neutral dopant can't form a negative DX centre by taking another's electron.", "formula": "Ge108Si107N", "nearest_dopants_apart_ang": 16.6, "vectors_ang": [[16.64, 0.0, 0.0], [0.0, 16.64, 0.0], [0.0, 0.0, 16.64]]}, "structure": {"method": "r²SCAN in VASP 6.6.1 (our patched build), on a k-mesh of 3×3×3, through Γ, with our own optimiser. PBEsol first relaxed 6 starts with no symmetry in a cell of 64 atoms: the dopant on its site, with its neighbours moved out or in, with a bond broken in either of two ways, and shaken. r²SCAN then relaxed the lowest few there, each with the symmetry that it nearly had, and the best once more with no symmetry and a bond stretched. The lowest, and up to three others that might be lower at this concentration, were then relaxed in this cell. A form with less symmetry is taken only if it's lower by about 0.03 eV. In r²SCAN, a dopant whose valence differs from the replaced atom's began with a moment, and unless one is given lost it, or was lower without it. A hybrid's own relaxation, which wasn't run, might trap a carrier that this leaves free.", "site": "Si site, beside 4 Ge", "point_group": "-43m", "keeps_the_site's_symmetry": true, "dopant's_move_ang": 0.0, "bonds_ang": ["Ge 2.131", "Ge 2.131", "Ge 2.131", "Ge 2.131"], "the_replaced_atom's_bonds_ang": ["Ge 2.402", "Ge 2.402", "Ge 2.402", "Ge 2.402"], "atoms_near_the_dopant_ang": ["N 0.000 0.000 0.000", "Ge -1.230 -1.230 -1.230", "Ge -1.230 1.230 1.230", "Ge 1.230 -1.230 1.230", "Ge 1.230 1.230 -1.230", "Si 0.011 2.713 2.713", "Si -0.011 2.713 -2.713", "Si -0.011 -2.713 2.713", "Si 0.011 -2.713 -2.713", "Si 2.713 0.011 2.713", "Si 2.713 -0.011 -2.713", "Si 2.713 2.713 0.011", "Si 2.713 -2.713 -0.011", "Si -2.713 -0.011 2.713", "Si -2.713 0.011 -2.713", "Si -2.713 2.713 -0.011", "Si -2.713 -2.713 0.011"]}, "lattice_strain": {"method": "r²SCAN in VASP 6.6.1 (our patched build): the doped cell's stress, less the undoped cell's and corrected for the plane waves' cutoff and the forces left on its atoms, over the host's stiffness. This is the strain that would free the cell, to first order, averaged over the dopant's orientations. It includes the free carriers' own effect. The bands below are at the undoped lattice, and the gap's further change is the undoped host's under this strain, in r²SCAN.", "known_error": "Against measured lattices, for 17 dopants in Si, Ge, diamond, GaAs, GaSb and two oxides, the median error in the strain over the dopants' density was 0.25 Å³, or 9%, with every sign right, which passed our check. In those oxides, Nb's in SrTiO₃ was 1% too large, and Sn's in In₂O₃ 37% too small. It has no layered host.", "mean_linear_strain_percent": -0.143, "linear_strain_over_the_dopants'_density_ang3": -6.6, "gap's_further_change_eV": -0.007}, "bands": {"method": "Each method is a self-consistent run in VASP 6.6.1 (our patched build) on the structure above, with a Gaussian smearing of 0.08 eV and no spin–orbit coupling. Our own script unfolds its orbitals by projecting them on the host's Bloch states. A doped cell's band edge is where most of the weight of the host's edge state has gone, so the dopant's own states may lie in the gap beyond it. Where the dopant splits degenerate states, an edge or valley is the mean of those that fold onto one k-point of the cell. Changes are from the same cell with no dopant, and an edge's own shift is against the mean potential at the cores of the host's atoms beyond the dopant's neighbours. A share on an atom is that of the weight within all the atoms' spheres. Carriers count as free where over half of their orbital (or 35%, if that gives a whole number of them) lies on the host's few states nearest the edge, or nearly all on its nearest dozen, and the edge itself holds some. Two filled orbitals that share one such state evenly count as one. The plane waves reach 430 eV, with the PAW files Ge_GW, N_GW and Si_GW. The array folds host states near the conduction edge onto each other, and the dopant's self-consistent potential mixes them. The scattering potential is the root-mean-square matrix element between those that first become nearly level, about 0.00 eV from the edge and 0.38 Å⁻¹ apart, times the cell's volume. Where a second band is nearly level at the same wavevector, the mean includes the element with it too, which may be zero by symmetry. In the Born approximation the rate of scattering between them goes as its square. It isn't a mobility, and says nothing of scattering between other states. It's left out where the dopant mixes them strongly with further levels. Levels are from the doped cell's valence edge, and their ranges are over the k-points that were run. The dopant's own are the states with over a quarter of their weight on it, within the energies that were looked at.", "known_error": "Which of a dopant's carriers are bound, and its own levels, weren't checked against measurements, and one dopant in a cell can't be a mixture of charge states. Mo on 6.25% of In₂O₃'s In sites has no free electrons here in HSE06, though measured Mo-doped films have 2 to 5×10²⁰ cm⁻³. In our tests on F in ZnO and Al in Si, a cutoff of 620 eV with finer grids moved the meta-GGAs' change of gap, Fermi level and mass by at most 1%. For Al in 54 atoms of Si, a finer k-mesh moved HSE06's by 3%, 1% and under 1%. The array's shape matters. For 147 dopants in two shapes of cell, scaled to one concentration, r²SCAN's change of gap differed by a median of 0.012 eV (28% of it), and for one in ten by over 0.04 eV, or more than its own size.", "r²SCAN, a meta-GGA": {"k_mesh": "3×3×3, through Γ", "spin": "It was started with a moment, and the array's moments are all parallel. An edge's level is the two spins' mean.", "outcome": "It gives no free carriers to the host's bands. The Fermi level lies in a partly filled band of the dopant's own making.", "moment_bohr_magnetons": {"cell": 0.51, "in_the_dopant's_sphere": 0.04, "in_its_neighbours'": 0.1}, "undoped_gap_eV": 0.774, "gap_change_eV": 0.034, "conduction_edge": {"shift_eV": 0.017, "weight_kept_percent": 93, "on_the_dopant_percent": 1.2, "split_in_the_minority_spin_between": [{"shift_eV": -0.002, "weight_percent": 49}, {"shift_eV": 0.046, "weight_percent": 44}], "minority_spin_over_majority_eV": 0.006}, "valence_edge": {"shift_eV": -0.017, "weight_kept_percent": 97, "on_the_dopant_percent": 0.6, "minority_spin_over_majority_eV": 0.002}, "next_valleys": [{"band": "conduction", "at": "L", "from_the_edge_when_undoped_eV": 0.421, "change_eV": -0.02}], "conduction_band_at_the_level_that_one_electron_for_each_dopant_would_reach": {"slope_over_the_undoped_band's": 0.96, "at_each_pair_of_k_points": [0.98, 0.95], "with_only_the_seven_nearest_put_down_to_the_array": 0.96, "with_the_array's_own_slowing": 0.99, "weight_kept_percent": 96, "on_the_dopant_percent": 0.9, "mostly_in_its_shell": "p", "on_the_replaced_atom_when_undoped_percent": 0.4}, "scattering_potential_for_electrons_eV_ang3": 110.0, "impurity_bands_in_the_gap": [{"spin": "majority", "mean_eV": 0.39, "range_eV": [0.21, 0.44], "filled_percent": 76, "on_the_dopant_percent": 12, "on_its_neighbours_percent": 34, "can_hold_electrons": 1}, {"spin": "minority", "mean_eV": 0.49, "range_eV": [0.3, 0.54], "filled_percent": 24, "on_the_dopant_percent": 12, "on_its_neighbours_percent": 34, "can_hold_electrons": 1}], "energies_looked_at_eV": [-1.2, 2.4]}, "TASK, a meta-GGA made for band gaps": {"k_mesh": "3×3×3, through Γ", "spin": "It was started with a moment, and the array's moments are all parallel. An edge's level is the two spins' mean.", "outcome": "It gives no free carriers.", "moment_bohr_magnetons": {"cell": 0.92, "in_the_dopant's_sphere": 0.05, "in_its_neighbours'": 0.23}, "undoped_gap_eV": 1.106, "gap_change_eV": 0.03, "conduction_edge": {"shift_eV": 0.012, "weight_kept_percent": 94, "on_the_dopant_percent": 1.1, "split_in_the_minority_spin_between": [{"shift_eV": -0.003, "weight_percent": 49}, {"shift_eV": 0.043, "weight_percent": 45}], "minority_spin_over_majority_eV": 0.014}, "valence_edge": {"shift_eV": -0.018, "weight_kept_percent": 98, "on_the_dopant_percent": 0.6, "minority_spin_over_majority_eV": 0.005}, "gap_between_the_cell's_filled_and_empty_bands_at_the_k_points_run_eV": 0.031, "next_valleys": [{"band": "conduction", "at": "L", "from_the_edge_when_undoped_eV": 0.541, "change_eV": null}], "conduction_band_at_the_level_that_one_electron_for_each_dopant_would_reach": {"slope_over_the_undoped_band's": 0.94, "at_each_pair_of_k_points": [0.95, 0.94], "with_only_the_seven_nearest_put_down_to_the_array": 0.94, "with_the_array's_own_slowing": 0.94, "weight_kept_percent": 95, "on_the_dopant_percent": 1.1, "mostly_in_its_shell": "p", "on_the_replaced_atom_when_undoped_percent": 0.4}, "scattering_potential_for_electrons_eV_ang3": 110.0, "impurity_bands_in_the_gap": [{"spin": "majority", "mean_eV": 0.51, "range_eV": [0.35, 0.56], "filled_percent": 96, "on_the_dopant_percent": 13, "on_its_neighbours_percent": 37, "can_hold_electrons": 1}, {"spin": "minority", "mean_eV": 0.76, "range_eV": [0.59, 0.81], "filled_percent": 4, "on_the_dopant_percent": 13, "on_its_neighbours_percent": 36, "can_hold_electrons": 1}], "energies_looked_at_eV": [-1.2, 2.8], "notes": ["The cell's own gap is narrower than that between these edges, since other states lie between them."]}, "LAK, a meta-GGA made for gaps and bonding": {"k_mesh": "3×3×3, through Γ", "spin": "It was started with a moment, and the array's moments are all parallel. An edge's level is the two spins' mean.", "outcome": "It gives no free carriers.", "moment_bohr_magnetons": {"cell": 0.97, "in_the_dopant's_sphere": 0.03, "in_its_neighbours'": 0.27}, "undoped_gap_eV": 1.112, "gap_change_eV": 0.03, "conduction_edge": {"shift_eV": 0.015, "weight_kept_percent": 93, "on_the_dopant_percent": 1.1, "split_in_the_minority_spin_between": [{"shift_eV": 0.0, "weight_percent": 49}, {"shift_eV": 0.044, "weight_percent": 44}], "minority_spin_over_majority_eV": 0.013}, "valence_edge": {"shift_eV": -0.016, "weight_kept_percent": 98, "on_the_dopant_percent": 0.5, "minority_spin_over_majority_eV": 0.003}, "gap_between_the_cell's_filled_and_empty_bands_at_the_k_points_run_eV": 0.118, "next_valleys": [{"band": "conduction", "at": "L", "from_the_edge_when_undoped_eV": 0.451, "change_eV": null}], "conduction_band_at_the_level_that_one_electron_for_each_dopant_would_reach": {"slope_over_the_undoped_band's": 0.93, "at_each_pair_of_k_points": [0.94, 0.93], "with_only_the_seven_nearest_put_down_to_the_array": 0.93, "with_the_array's_own_slowing": 0.93, "weight_kept_percent": 95, "on_the_dopant_percent": 0.8, "mostly_in_its_shell": "p", "on_the_replaced_atom_when_undoped_percent": 0.4}, "scattering_potential_for_electrons_eV_ang3": 98.0, "impurity_bands_in_the_gap": [{"spin": "majority", "mean_eV": 0.51, "range_eV": [0.36, 0.55], "filled_percent": 99, "on_the_dopant_percent": 13, "on_its_neighbours_percent": 38, "can_hold_electrons": 1}, {"spin": "minority", "mean_eV": 0.83, "range_eV": [0.67, 0.88], "filled_percent": 1, "on_the_dopant_percent": 12, "on_its_neighbours_percent": 35, "can_hold_electrons": 1}], "energies_looked_at_eV": [-1.2, 2.7], "notes": ["The cell's own gap is narrower than that between these edges, since other states lie between them."]}, "no_result": {"HSE06": "It wasn't run in this cell."}, "agreement": "The methods agree on the number of free carriers. At the undoped lattice the gap widens in r²SCAN, TASK and LAK."}, "run_times": ["PBEsol relaxation of a doped cell in VASP, 6 runs (64 atoms): 176 to 646 s each on 8 vCPUs (AMD EPYC, Intel Xeon).", "r²SCAN relaxation of a doped cell in VASP (64 atoms): 623 s on 16 vCPUs (AMD EPYC).", "r²SCAN relaxation of a doped cell in VASP, 5 runs (64 to 216 atoms): 657 to 3,540 s each on 32 vCPUs (AMD EPYC, Intel Xeon).", "r²SCAN bands of the doped cell in VASP, 2 runs (216 atoms): 6,891 to 7,320 s each on 32 vCPUs (AMD EPYC).", "r²SCAN bands of the undoped cell in VASP (216 atoms): 2,118 s on 32 vCPUs (AMD EPYC).", "TASK bands of the doped cell in VASP (216 atoms): 6,001 s on 32 vCPUs (AMD EPYC).", "TASK bands of the undoped cell in VASP (216 atoms): 2,529 s on 32 vCPUs (AMD EPYC).", "LAK bands of the doped cell in VASP (216 atoms): 6,867 s on 32 vCPUs (Intel Xeon).", "LAK bands of the undoped cell in VASP (216 atoms): 3,214 s on 32 vCPUs (AMD EPYC).", "r²SCAN stress of the doped cell in VASP (216 atoms): 21,648 s on 32 vCPUs (AMD EPYC).", "r²SCAN stress of the undoped cell in VASP (216 atoms): 3,631 s on 32 vCPUs (AMD EPYC)."]}